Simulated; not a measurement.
{"formula": "In7AlSb8", "space_group": "F-43m", "property": "infrared spectrum", "method": {"name": "r²SCAN+rVV10, from the harmonic vibrations at Γ and the Born charges, with the response to a field in r²SCAN", "program": "dft", "known_error": "In our tests of r²SCAN on 200 measured infrared and Raman lines of 41 crystals, half of the frequencies were within 1.6% and nine in ten within 7%, soft ones worst, but no intensity was compared with a measurement."}, "notes": ["By symmetry, the optical modes are 3A1 + 3E, seen in Raman spectra alone; 8T2, seen in both Raman and infrared spectra; and 4T1, seen in neither.", "Only a few kinds of bond are examined in naming a mode's motion, so it may also stretch others.", "The lines are at their harmonic, transverse frequencies. Stability away from Γ wasn't calculated. Intensities are areas, averaged over directions and for a mole of the formula as it's written. A relative one has the largest as 100, and is null where symmetry forbids the line. Only the main shares of the kinetic energy are given.", "The remaining notes are on the crystal's structure and ground state.", "The ground state's two gaps alone don't show whether spin–orbit coupling has inverted the bands.", "With spin–orbit coupling a gap in r²SCAN+rVV10 is usually too narrow, unless the bands are inverted, so it needn't be nearer the real one than the gap without."], "caution": "Some of these results are doubtful; see the notes after them.", "structure": {"cell": {"a": 12.947}, "sites": [["In", "4a", 0, 0, 0], ["In", "24g", 0.0008, 0.25, 0.25], ["Al", "4b", 0.5, 0.5, 0.5], ["Sb", "16e", 0.3792, 0.3792, 0.3792], ["Sb", "16e", 0.875, 0.875, 0.875]], "relaxed_in": "r²SCAN+rVV10", "starting_structure": "an ordered model of a disordered alloy, made by putting other elements into a structure from the Materials Project or the Crystallography Open Database and relaxing it with the learned potential PET-OMat"}, "values": {"infrared_active_lines": 8, "strongest_line_cm-1": 181, "its_intensity_km_per_mol": 970, "total_intensity_km_per_mol": 2218, "highest_polar_longitudinal_frequency_cm-1": 291, "lines": [{"frequency_cm-1": 32, "symmetry": "T2", "relative_intensity": 0, "raman_active": true, "kinetic_energy": "In 50%, Sb 49%"}, {"frequency_cm-1": 32, "symmetry": "T1", "relative_intensity": null, "raman_active": false, "kinetic_energy": "In 51%, Sb 49%"}, {"frequency_cm-1": 33, "symmetry": "E", "relative_intensity": null, "raman_active": true, "kinetic_energy": "In 53%, Sb 47%"}, {"frequency_cm-1": 39, "symmetry": "T1", "relative_intensity": null, "raman_active": false, "kinetic_energy": "In 56%, Sb 44%"}, {"frequency_cm-1": 48, "symmetry": "T2", "relative_intensity": 0, "raman_active": true, "kinetic_energy": "Sb 58%, In 34%"}, {"frequency_cm-1": 130, "symmetry": "A1", "relative_intensity": null, "raman_active": true, "kinetic_energy": "In 54%, Sb 46%"}, {"frequency_cm-1": 134, "symmetry": "T2", "relative_intensity": 0, "raman_active": true, "kinetic_energy": "Sb 64%, In 36%"}, {"frequency_cm-1": 146, "symmetry": "A1", "relative_intensity": null, "raman_active": true, "kinetic_energy": "Sb 98%"}, {"frequency_cm-1": 146, "symmetry": "E", "relative_intensity": null, "raman_active": true, "kinetic_energy": "Sb 100%"}, {"frequency_cm-1": 157, "symmetry": "T2", "relative_intensity": 0, "raman_active": true, "kinetic_energy": "In 83%, Sb 17%", "motion": "stretches In–Sb"}, {"frequency_cm-1": 161, "symmetry": "A1", "relative_intensity": null, "raman_active": true, "kinetic_energy": "Sb 56%, In 44%", "motion": "stretches In–Sb"}, {"frequency_cm-1": 166, "symmetry": "T2", "relative_intensity": 18, "raman_active": true, "kinetic_energy": "In 58%, Sb 42%", "motion": "stretches In–Sb"}, {"frequency_cm-1": 173, "symmetry": "T1", "relative_intensity": null, "raman_active": false, "kinetic_energy": "Sb 54%, In 46%", "motion": "stretches In–Sb"}, {"frequency_cm-1": 176, "symmetry": "T2", "relative_intensity": 51, "raman_active": true, "kinetic_energy": "Sb 55%, In 45%", "motion": "stretches In–Sb"}, {"frequency_cm-1": 176, "symmetry": "E", "relative_intensity": null, "raman_active": true, "kinetic_energy": "Sb 53%, In 47%", "motion": "stretches In–Sb"}, {"frequency_cm-1": 179, "symmetry": "T1", "relative_intensity": null, "raman_active": false, "kinetic_energy": "Sb 53%, In 47%", "motion": "stretches In–Sb"}, {"frequency_cm-1": 181, "symmetry": "T2", "relative_intensity": 100, "raman_active": true, "kinetic_energy": "Sb 50%, In 50%", "motion": "stretches In–Sb"}, {"frequency_cm-1": 289, "symmetry": "T2", "relative_intensity": 57, "raman_active": true, "kinetic_energy": "Al 88%", "motion": "stretches Al–Sb"}]}, "ground_state": {"method": "r²SCAN+rVV10", "program": "dft", "energy_above_hull_meV_per_atom": 5, "magnetic_order": "none"}, "notes_on_the_results": {"notes": ["The Born charges, as means over directions and each element's atoms, are 2.27 for In, 1.82 for Al and −2.21 for Sb. A flat surface's strongest phonon polariton, at which the permittivity is −1, lies at 188 cm⁻¹.", "Spin–orbit coupling more than halves the gap in r²SCAN+rVV10, so these values, which leave it out, may be far off.", "The remaining notes are on the crystal's structure and ground state.", "In r²SCAN+rVV10, a gap as narrow as this crystal's is often half the real one, or less."]}, "run_times": {"this_property": ["r²SCAN+rVV10 finite-difference Γ-point phonons with their ground state (16 atoms, 4×4×4 k-mesh): 1.7 min on 16 vCPUs (AMD EPYC).", "r²SCAN DFPT permittivity and Born charges with their ground state (16 atoms, 4×4×4 k-mesh, 7×7×7 k-mesh for the density and further k-points of its own for the field's response): 4.3 min on 4 vCPUs (AMD EPYC 9R45).", "Together these used 45 vCPU-minutes."]}}